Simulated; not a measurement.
{"formula": "MgNbNiIr", "space_group": "F-43m", "property": "Mössbauer parameters", "of": {"nucleus": "193Ir"}, "method": {"name": "r²SCAN", "program": "dft", "known_error": "These runs use the DFT code's usual PAW data, as the ground state did."}, "notes": ["The hyperfine field rests on the calculated magnetic order, leaves out its orbital and dipolar parts, which can be as large, and isn't given as a value. It has hardly been tested at this nucleus, and may be several times off.", "Spin–orbit coupling is left out, which can move the gradients at and beside Ir. In our tests it moved some heavy elements' by next to nothing, and Bi's in Bi₂Se₃ by over half.", "The gradients are those of the magnetic state, whose order, uneven filling of the orbitals or slight distortion can give a site a gradient or an asymmetry that the structure's symmetry forbids.", "The remaining notes are on the crystal's structure and ground state.", "r²SCAN can give a metal moments that are too large, or that the real one lacks, and can choose the wrong order."], "values": {"sites": {"Ir": {"isomer_shift_mm_per_s": 1.74, "quadrupole_splitting_mm_per_s": 0.17, "Vzz_1e21_V_per_m2": 1.11, "asymmetry": 0, "Vzz_axis": "along ⟨111⟩ (along its bonds to Mg and Nb)", "contact_hyperfine_field_T": null}}}, "structure": {"cell": {"a": 6.198}, "sites": [["Mg", "4a", 0, 0, 0], ["Nb", "4b", 0.5, 0.5, 0.5], ["Ni", "4c", 0.25, 0.25, 0.25], ["Ir", "4d", 0.75, 0.75, 0.75]], "relaxed_in": "r²SCAN", "starting_structure": "a calculated one from the Alexandria database"}, "ground_state": {"method": "r²SCAN", "program": "dft", "energy_above_hull_meV_per_atom": 37, "magnetic_order": "antiferromagnetic"}, "notes_on_the_results": {"notes": ["The parameters are for atoms at rest. Velocities are for the γ ray of 73 keV. The splitting has the sign of eQVzz, for the ground level's tabulated quadrupole moment Q of +751 mb (Stone, IAEA, INDC(NDS)-0833, 2021).", "At Ir the calculation gives a contact hyperfine field of size 2.8 T.", "By Löwdin's projections in the DFT code, Ir's d orbitals hold 8.15 electrons, and dxy + dx²−y² − (dxz + dyz)/2 − dz² is +0.01, with z along the axis of Vzz. These counts move charge from anions to cations, so they compare only between sites with like neighbours, and to about 0.03 electron. A positive imbalance makes Vzz more positive, but uneven p orbitals, which aren't counted, often outweigh it.", "The isomer shift is against Ir metal, from the density at the nucleus by a straight line that is fitted to the measured shifts of 7 sites. So few sites make the known error itself unsure, and five of them are complex ions, which we calculated in salts of our own choice.", "The structure's symmetry would allow no gradient at Ir, but the magnetic order, or a distortion too slight to be shown, breaks that symmetry."]}, "run_times": {"this_property": ["r²SCAN single point with electric field gradients (8 atoms, 4,000 k-points, spin-polarised): 62 s on 16 vCPUs (Intel Xeon).", "r²SCAN single point with electric field gradients on a coarser k-mesh as a check (8 atoms, 1,728 k-points, spin-polarised): 2.4 min on 4 vCPUs (Intel Xeon).", "r²SCAN single point (8 atoms, 392 k-points, spin-polarised): 31 s on 4 vCPUs (AMD EPYC).", "Together these used 28 vCPU-minutes."]}}